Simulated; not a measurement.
{"formula": "Tl2Ni(SeO3)2", "space_group": "C2/m", "property": "band gap", "method": {"name": "HSE06, without phonons or spin–orbit coupling, but for the values that name the coupling", "program": "dft", "known_error": "In our tests on 44 magnetic insulators of 3d metals, HSE06 missed the measured gap, mostly an edge of absorption, by 0.7 eV on average, and was usually too wide."}, "notes": ["Whether the gap is direct is judged in the zone of the magnetic cell, which is twice as large as the crystal's primitive cell and folds its bands.", "Excitations within a partly filled d shell can absorb light far below this gap.", "That is with the moments along c, and is only an estimate, since a magnet's band edges may be other states in the two methods.", "The remaining notes are on the crystal's structure and ground state.", "r²SCAN+U+rVV10 can choose the wrong magnetic order, or give one to a crystal that really has none."], "caution": "Some of these results are doubtful; see the notes after them.", "values": {"band_gap_eV": 2.68, "gap_type": "indirect, but nearly direct", "least_direct_gap_eV": 2.69, "band_gap_with_spin_orbit_eV": 2.67, "sizes_of_the_largest_moments_within_atomic_spheres_μB": {"Ni": 1.68}}, "structure": {"cell": {"a": 11.713, "b": 5.291, "c": 7.676, "beta": 127.16}, "sites": [["Tl", "4i", 0.1859, 0, 0.7351], ["Ni", "2a", 0, 0, 0], ["Se", "4i", 0.4514, 0, 0.6867], ["O", "4i", 0.3679, 0, 0.1379], ["O", "8j", 0.1023, 0.2514, 0.236]], "relaxed_in": "r²SCAN+U+rVV10 (U = 2.4 eV on Ni)", "starting_structure": "a calculated one from the Alexandria database"}, "ground_state": {"method": "r²SCAN+U+rVV10", "program": "dft", "energy_above_hull_meV_per_atom": 119, "band_gap_eV": 1.72, "band_gap_with_spin_orbit_eV": 1.71, "magnetic_order": "antiferromagnetic"}, "notes_on_the_results": {"notes": ["Those differ slightly, which adds to the error of any difference between the runs, and can by itself fail a check.", "HSE06 was started in more than one way, since it can stay in whichever state of an open shell it begins with.", "The run that is given began from a filling of the orbitals that a search in PBEsol+U had found, from larger moments than r²SCAN+U+rVV10's, with a U on the d or f orbitals in its semilocal first stage alone.", "It ends 9.6 meV per atom below the state that HSE06 reaches from r²SCAN+U+rVV10's moments alone, on the same structure.", "The gap with spin–orbit coupling is HSE06's, less the 0.01 eV that the coupling takes from the gap in r²SCAN+U+rVV10 on this structure."]}, "run_times": {"this_property": ["HSE06 single point with band energies (22 atoms, 24 k-points, bands at 5 k-points, spin-polarised): 1.9 min on 16 vCPUs (Intel Xeon).", "PBEsol+U single point (22 atoms, 8 k-points, spin-polarised): 22 s on 4 vCPUs (Intel Xeon).", "HSE06 single point (22 atoms, 24 k-points, spin-polarised): 76 s on 16 vCPUs (Intel Xeon).", "HSE06 single point with band energies, with its SCF unconverged (22 atoms, 24 k-points, bands at 5 k-points, spin-polarised): 8.0 min on 16 vCPUs (Intel Xeon).", "HSE06 single point with band energies, 2 runs (22 atoms, 24 k-points, bands at 5 k-points, spin-polarised): 13 to 63 min each on 16 vCPUs (Intel Xeon).", "PBEsol+U single point (22 atoms, 8 k-points, spin-polarised): 54 s on 4 vCPUs (Intel Xeon).", "PBEsol+U single point, 3 runs (22 atoms, 8 k-points, spin-polarised): 10 to 11 s each on 16 vCPUs (Intel Xeon), summing to 31 s.", "PBEsol+U search for the lowest filling of the orbitals (22 atoms, 8 k-points, spin-polarised, light settings): 9.4 min on 4 vCPUs (Intel Xeon).", "Together these used 24 vCPU-hours."]}}